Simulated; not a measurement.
{"formula": "Ca2InSbN", "space_group": "P4/mmm", "property": "plasma frequency and Fermi velocity", "method": {"name": "r²SCAN", "program": "The DFT code and BoltzTraP2 26.3.1", "known_error": "In our tests on 28 metals, its plasma frequencies missed the measured ones by 13% in the median and were mostly too high, most of all in the magnets Fe and FeSn, at 1.7 and 2.6 times the measured."}, "notes": ["BoltzTraP2 interpolated the bands from 180 irreducible k-points. The sums over the Fermi surface are at 300 K, without spin–orbit coupling. The plasma frequency is Drude's, unscreened. All electrons are taken to have one mean free path λ, which isn't calculated. Correlations that make electrons heavier are left out."], "values": {"plasma_frequency_eV": 3.59, "rms_fermi_velocity_1e5_m_per_s": 8.42, "resistivity_times_mean_free_path_1e-16_ohm_m2": 33.6, "lowest_plasma_frequency_eV": 2.7, "highest_plasma_frequency_eV": 4.9, "resistivity_times_mean_free_path_along_best_axis_1e-16_ohm_m2": 19.6, "resistivity_times_mean_free_path_along_worst_axis_1e-16_ohm_m2": 52.4}, "structure": {"cell": {"a": 4.903, "c": 4.619}, "sites": [["Ca", "2e", 0, 0.5, 0.5], ["In", "1a", 0, 0, 0], ["Sb", "1c", 0.5, 0.5, 0], ["N", "1b", 0, 0, 0.5]], "relaxed_in": "r²SCAN", "starting_structure": "a calculated one from the Alexandria database"}, "ground_state": {"method": "r²SCAN", "program": "dft", "energy_above_hull_meV_per_atom": 99, "magnetic_order": "none"}, "notes_on_the_results": {"notes": ["The plasma frequency is 2.70 eV in the ab plane and 4.90 along c, with a root mean square of 3.59. On their own k-mesh, these sums have 0.15 states per eV and atom at the Fermi level.", "The resistivity times λ is 52.4 × 10⁻¹⁶ Ω m² in the ab plane and 19.6 along c, with a harmonic mean of 33.6."]}, "run_times": {"this_property": ["r²SCAN single point with band energies, 3 runs (5 atoms, 384 k-points): from 7 s (bands at 180 k-points) to 14 s (bands at 320 k-points) on 4 vCPUs (AMD EPYC), summing to 29 s.", "BoltzTraP2, band interpolation and Boltzmann transport, 2 runs (5 atoms, 2 bands): 4 s (75 irreducible k-points) and 4 s (180 irreducible k-points) on 4 vCPUs (AMD EPYC).", "Together these used 2.5 vCPU-minutes."]}}